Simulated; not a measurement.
{"formula": "La4GeTe3", "space_group": "I4/mmm", "property": "relaxed structure and formation energy", "method": {"name": "r²SCAN+rVV10", "program": "dft"}, "notes": ["A learned potential took the relaxation's first steps, and DFT finished it. No distortion of lower symmetry was looked for, except any that an order of spins or orbitals brings, so the crystal may be unstable against one.", "The values with spin–orbit coupling rest on a further run, with no atom moved. All the others leave it out.", "The hull is built from a list of measured and predicted phases of these elements, in the same method. Most of those were relaxed by a learned potential and then loosely by DFT, which in a few left the potential's cell as it was.", "The states at the Fermi level are averaged over about 0.1 eV.", "A label such as La1 counts that element's sites, in the structure's order.", "The formation energy is relative to double hcp La, diamond Ge and trigonal Te."], "values": {"formation_energy_eV_per_atom": -1.688, "energy_above_hull_meV_per_atom": 23, "cohesive_energy_eV_per_atom": 5.25, "band_gap_eV": 0.0, "states_at_fermi_level_per_eV_per_atom": 0.44, "unenhanced_sommerfeld_coefficient_mJ_per_K2_per_mol_of_atoms": 1.03, "density_g_per_cm3": 6.34, "volume_Å3_per_atom": 33.08, "magnetic_order": "none", "formation_energy_with_spin_orbit_eV_per_atom": -1.684, "band_gap_with_spin_orbit_eV": 0.0, "states_at_fermi_level_with_spin_orbit_per_eV_per_atom": 0.44, "dimensions_of_bonding": 3, "is_polar": false, "nearest_neighbours_Å": {"La–Ge": 3.04, "La–Te": 3.21}, "neighbours": {"La1": "2 Ge at 3.21 Å and 4 Te at 3.21 Å", "La2": "1 Ge at 3.04 Å and 5 Te (4 at 3.21 and 1 at 3.39 Å)", "Ge": "6 La (2 at 3.04 and 4 at 3.21 Å) [octahedron]", "Te1": "6 La (4 at 3.21 and 2 at 3.39 Å)", "Te2": "6 La at 3.21 Å"}, "lowest_mixture_of_other_formulas": [{"formula": "La3GeTe2", "space_group": "Fddd", "share_of_atoms": 0.5, "formation_energy_eV_per_atom": -1.658, "structure_is_from": "Alexandria"}, {"formula": "La6GeTe5", "space_group": "C2/m", "share_of_atoms": 0.5, "formation_energy_eV_per_atom": -1.763, "structure_is_from": "Alexandria"}], "energy_above_that_mixture_meV_per_atom": 23}, "structure": {"cell": {"a": 6.417, "c": 12.852}, "sites": [["La", "4c", 0, 0.5, 0], ["La", "4e", 0, 0, 0.2365], ["Ge", "2a", 0, 0, 0], ["Te", "2b", 0, 0, 0.5], ["Te", "4d", 0, 0.5, 0.25]], "relaxed_in": "r²SCAN+rVV10", "before_relaxation": {"source": "a calculated one from the Alexandria database", "space_group": "I4/mmm", "cell": {"a": 6.432, "c": 12.902}, "sites": [["La", "4c", 0, 0.5, 0], ["La", "4e", 0, 0, 0.2371], ["Ge", "2a", 0, 0, 0], ["Te", "2b", 0, 0, 0.5], ["Te", "4d", 0, 0.5, 0.25]]}}, "notes_on_the_results": {"notes": ["Through its 4 Te, La1 shares edges with 4 La, and corners with 12 La (La–Te–La 87 to 180°). Through its 5 Te, La2 shares edges with 8 La, and corners with 9 La (La–Te–La 87 to 180°). That count leaves out Ge.", "Another structure of this formula, one from OQMD in space group Cmmm, lies 20 meV per atom below the crystal. That structure has a formation energy of −1.708 eV per atom and 33.1 Å³ per atom, and is listed with 8 atoms in its primitive cell. On its own mesh of k-points, that structure's gap is zero in r²SCAN+rVV10.", "No lower state came from starting with parallel spins."], "on_the_method": {"known_error": "On compounds with a large volume per atom in our tests, it missed measured formation enthalpies by 0.06 eV per atom and volumes by 1.7% on average. Its competing phases and elements may have used any of our builds. Put on one zero, their energies agreed within 0.13 meV per atom in nine of ten, but about one magnetic run in fifty ended in another state."}}, "run_times": {"relaxation_and_ground_state": ["The learned potential PET-MAD, first guess at the structure, which DFT may not use (8 atoms): 9 s on 4 vCPUs (AMD EPYC).", "r²SCAN+rVV10 single point, 5 runs (8 atoms): from 8 s (32 k-points, spin-polarised) to 17 s (392 k-points) on 4 vCPUs (AMD EPYC), summing to 58 s.", "r²SCAN+rVV10 relaxation (8 atoms, 147 k-points, 5 steps): 9 s on 16 vCPUs (AMD EPYC).", "r²SCAN+rVV10 single point with band energies (8 atoms, 200 k-points, bands at 90 k-points): 12 s on 16 vCPUs (AMD EPYC).", "r²SCAN+rVV10 single point with density of states (8 atoms, 75 k-points, 600-point k-mesh for the density of states): 19 s on 4 vCPUs (AMD EPYC).", "r²SCAN+rVV10+SOC single point with density of states (8 atoms, 75 k-points, 600-point k-mesh for the density of states): 26 s on 16 vCPUs (Intel Xeon).", "Together these used 18 vCPU-minutes."]}}